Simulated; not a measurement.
{"formula": "LaAlO3", "space_group": "R-3c", "property": "the elastic constants, and the bulk, shear and Young's moduli", "method": {"name": "small strains, starting from the crystal as relaxed in SCAN", "program": "VASP 6.6.1", "run_in": "SCAN", "as_run": ["VASP strained the relaxed crystal, in SCAN."], "in_general": "The cell is strained slightly along each independent direction, its atoms are relaxed, and the elastic constants are read from the stresses, in the ground state's own method and magnetic order. The moduli are Hill's means for a dense polycrystal at 0 K. They say how a perfect crystal gives at first, and nothing of when it yields or breaks. Our DFT code, VASP or ABINIT gives the forces and stresses, and our own scripts fit the constants to them. Outside our DFT code they also relax the atoms, and they correct VASP's stress for its cutoff."}, "notes": ["VASP strained the relaxed crystal, in SCAN."], "caution": "Some of these results are doubtful; see the notes after them.", "structure": {"cell": {"a": 5.362, "c": 13.101}, "sites": [["La", "6a", 0, 0, 0.25], ["Al", "6b", 0, 0, 0], ["O", "18e", 0.4709, 0, 0.25]], "relaxed_in": "SCAN", "starting_structure": "a measured one from the Crystallography Open Database"}, "values": {"bulk_modulus_in_GPa": null, "shear_modulus_in_GPa": null, "Young's_modulus_in_GPa": null}, "notes_on_the_results": {"notes": ["Stiffness: no reliable result. Two cells with opposite strains lie on average 0.13 meV per atom lower than they would if their stress were linear in the strain, so the stresses give no reliable elastic constants. That happens where the atoms are about to shift off their places, and any strain of that kind tips them.", "A linear fit to the stresses all the same gives, in GPa, C₁₁ = 353, C₁₂ = 103, C₁₃ = 98.5, C₃₃ = 430, C₄₄ = 128, C₁₄ = 31.3 (atoms relaxed under strains of about 1%, x along a and y in the plane of a and b). Hill's mean of those gives a bulk modulus of 192 GPa and a shear modulus of 128 GPa. These numbers may be far off, and don't count as results."]}, "run_times": {"this_calculation": ["The learned potential PET-OMat, finite-difference Hessian to precondition DFT's relaxation, 5 runs (10 atoms): 11 to 13 s each on 4 vCPUs (AMD EPYC), summing to 58 s.", "VASP, SCAN relaxation in a fixed cell for the elastic constants, 5 runs (10 atoms, 6×6×6 k-mesh): from 5.3 min (3 steps) to 69 min (20 steps) on 16 vCPUs (AMD EPYC), summing to 2.1 h.", "Together these used 33 vCPU-hours."]}}